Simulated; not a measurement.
{"formula": "CdSnP2", "space_group": "I-42d", "property": "relaxed structure and ground state", "method": {"name": "LAK", "program": "VASP 6.6.1", "in_general": "The crystal is relaxed with density functional theory in VASP, a plane-wave PAW code, using LAK, a meta-GGA functional, with spin. DFT starts from a learned potential's guess (PET-MAD or PET-OMat) where that lies near the starting structure, and from the starting structure too where the guess goes far. A few collinear magnetic orders are tried wherever a moment survives, and the relaxation keeps the starting symmetry unless such an order lowers it. All this is at 0 K, for perfectly ordered crystals, without zero-point energy, spin–orbit coupling, a Hubbard U or long-range dispersion forces. VASP gives the energies, forces and stresses, and our own optimiser moves the atoms and the cell, with the stress corrected for the finite cutoff."}, "values": {"volume_Å3_per_atom": 26.69, "density_g_per_cm3": 4.56, "formation_energy_eV_per_atom": -0.216, "band_gap_eV": 0.95, "least_direct_gap_eV": 0.95, "magnetic_order": "none"}, "structure": {"cell": {"a": 6.025, "c": 11.763}, "sites": [["Cd", "4a", 0, 0, 0], ["Sn", "4b", 0, 0, 0.5], ["P", "8d", 0.2612, 0.25, 0.125]], "relaxed_in": "LAK", "starting_structure": "a calculated one from the Materials Project", "before_relaxation": {"space_group": "I-42d", "cell": {"a": 5.931, "c": 11.618}, "sites": [["Cd", "4a", 0, 0, 0], ["Sn", "4b", 0, 0, 0.5], ["P", "8d", 0.2582, 0.25, 0.125]]}}, "notes_on_the_results": {"notes": ["Relaxed CdSnP₂: space group I-42d, 8 atoms in the primitive cell, 26.69 Å³ per atom, 4.56 g/cm³", "Neighbours: Cd has 4 P at 2.63 Å [CdP₄ tetrahedron]. Sn has 4 P at 2.55 Å [SnP₄ tetrahedron]. P has 2 Sn at 2.55 Å and 2 Cd at 2.63 Å.", "Formation energy: −0.216 eV per atom, from hcp Cd (space group P6_3/mmc), grey Sn (space group Fd-3m) and black P (space group Cmce; measured enthalpies start from red P or else from white P, which lies higher).", "Magnetism: no moments survive from a start with parallel spins.", "Band gap (LAK): 0.95 eV, direct, at Γ."]}, "run_times": {"this_calculation": ["VASP, LAK single point, 3 runs (8 atoms): from 90 s (3×3×3 k-mesh, spin-polarised, light settings) to 2.3 min (128 k-points) on 4 vCPUs (AMD EPYC), summing to 6.1 min.", "The learned potential PET-OMat, finite-difference Hessian to precondition DFT's relaxation, 2 runs (8 atoms): 8 to 11 s each on 4 vCPUs (AMD EPYC).", "VASP, LAK relaxation, 2 runs (8 atoms): 3.5 min (3×3×3 k-mesh, 4 steps) and 4.7 min (75 k-points, 3 steps) on 4 vCPUs (AMD EPYC).", "VASP, LAK single point with band energies (8 atoms, 5×5×5 k-mesh, bands at 73 k-points): 6.8 min on 4 vCPUs (AMD EPYC).", "Together these used 85 vCPU-minutes."]}}